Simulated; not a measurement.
{"formula": "AcRuO4Cl", "space_group": "C2/m", "property": "electric field gradients and quadrupole couplings", "method": {"name": "r²SCAN", "program": "dft", "known_error": "In our tests on 74 crystals, none a known magnet or with a U, 83 quadrupole couplings lay typically 10% from the measured ones, but small ones can be far off, and in four salts with nearly degenerate d orbitals Fe's Mössbauer splittings were mostly 1.6 to 3 times too large."}, "notes": ["The gradients are for atoms at rest. Vzz is the tensor's principal value of largest size. A coupling is the size of eQVzz/h, for the isotope's tabulated quadrupole moment Q (Stone, IAEA, INDC(NDS)-0833, 2021). A site's number counts its element's sites in the structure's order.", "We haven't compared a gradient at Ac with measurement, so the known error doesn't cover it.", "The gradients are those of the magnetic state, whose order, uneven filling of the orbitals or slight distortion can give a site a gradient or an asymmetry that the structure's symmetry forbids. Where it makes a site's atoms differ, the largest is given. An NQR line leaves out the hyperfine field of that order, which would split it.", "The values leave out spin–orbit coupling.", "The remaining notes are on the crystal's structure and ground state.", "The magnetic orders were compared without spin–orbit coupling, which is strong on Ru, and can change which is lowest.", "r²SCAN can choose the wrong magnetic order, or give one to a crystal that really has none."], "caution": "The crystal's structure or ground state is in some doubt; see the notes after the results.", "values": {"sites": {"Ac": {"Vzz_1e21_V_per_m2": 7.08, "asymmetry": 0.22}, "Ru": {"Vzz_1e21_V_per_m2": 1.62, "asymmetry": 0.52, "isotope": "101Ru", "quadrupole_coupling_size_MHz": 18.0, "highest_NQR_line_MHz": 5.16}, "Cl": {"Vzz_1e21_V_per_m2": 2.57, "asymmetry": 0.22, "Vzz_axis": "at 39° to its shortest bond (to Ac)", "isotope": "35Cl", "quadrupole_coupling_size_MHz": 5.07, "highest_NQR_line_MHz": 2.56}, "O1": {"Vzz_1e21_V_per_m2": 8.23, "asymmetry": 0.03, "isotope": "17O", "quadrupole_coupling_size_MHz": 5.09, "highest_NQR_line_MHz": 1.53}, "O2": {"Vzz_1e21_V_per_m2": 8.12, "asymmetry": 0.09, "isotope": "17O", "quadrupole_coupling_size_MHz": 5.03, "highest_NQR_line_MHz": 1.51}, "O3": {"Vzz_1e21_V_per_m2": 10.3, "asymmetry": 0.08, "isotope": "17O", "quadrupole_coupling_size_MHz": 6.4, "highest_NQR_line_MHz": 1.92}}}, "structure": {"cell": {"a": 10.782, "b": 7.66, "c": 7.194, "beta": 103.85}, "sites": [["Ac", "4i", 0.2227, 0, 0.125], ["Ru", "4i", 0.3659, 0, 0.7302], ["Cl", "4i", 0.022, 0, 0.7629], ["O", "4i", 0.2835, 0, 0.4913], ["O", "4i", 0.4696, 0, 0.2383], ["O", "8j", 0.1857, 0.3276, 0.1349]], "relaxed_in": "r²SCAN", "starting_structure": "a calculated one from the Alexandria database"}, "ground_state": {"method": "r²SCAN", "program": "dft", "energy_above_hull_meV_per_atom": 49, "magnetic_order": "antiferromagnetic"}, "notes_on_the_results": {"notes": ["By Löwdin's projections, Cl's p orbital along the axis of Vzz holds 1.76 electrons, and the two across it 1.84 each on average. These counts move charge from anions to cations, so they compare only between sites with like neighbours, and to about 0.03 electron. In our tests an imbalance of under 0.2 electron followed the gradient poorly.", "The remaining notes are on the crystal's structure and ground state.", "Without a U, the gap in r²SCAN of a compound with moments on an open d shell can be several times too narrow."]}, "run_times": {"this_property": ["r²SCAN single point with electric field gradients (28 atoms, 72 k-points, spin-polarised): 49 s on 16 vCPUs (Intel Xeon).", "r²SCAN single point (28 atoms, 72 k-points, spin-polarised): 68 s on 16 vCPUs (Intel Xeon).", "Together these used 31 vCPU-minutes."]}}